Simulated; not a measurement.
{"formula": "Er2SiO5", "space_group": "C2/c", "property": "band gap under pressure", "method": {"name": "r²SCAN, from cells of slightly less and more volume with the shape and atoms relaxed, at 0 K", "program": "our DFT code", "known_error": "In our tests of r²SCAN on nine mostly stiff crystals without moments, the gap's dE/d ln V was on average 1.0 eV from the measured one and its dE/dP 7 meV per GPa, though a soft crystal's error per GPa can be many times that; none of those tests used our PAW files with 4f in the core."}, "notes": ["With 4f held in the core, the band edges are those of the other electrons, and the real crystal may have a 4f level between them.", "The remaining notes are on the crystal's structure and ground state.", "Er is calculated as trivalent, with its 4f electrons held in the core, so their moment and levels are left out. Its PAW file is pslibrary's, regenerated with an added f projector that was set by agreement with VASP.", "The gap in r²SCAN is usually too narrow, but the 4f levels that are left out, above all Pr's and Tb's, can really lie inside a wide gap, and make the real one narrower still."], "structure": {"cell": {"a": 14.332, "b": 6.659, "c": 10.281, "beta": 122.24}, "sites": [["Er", "8f", 0.0365, 0.244, 0.465], ["Er", "8f", 0.1405, 0.1255, 0.835], ["Si", "8f", 0.1819, 0.4083, 0.3079], ["O", "8f", 0.0182, 0.0968, 0.8983], ["O", "8f", 0.0888, 0.4982, 0.1404], ["O", "8f", 0.1188, 0.2102, 0.3206], ["O", "8f", 0.2012, 0.4318, 0.9396], ["O", "8f", 0.2025, 0.1478, 0.675]], "relaxed_in": "r²SCAN", "starting_structure": "a calculated one from the Materials Project"}, "values": {"gap_slope_with_pressure_meV_per_GPa": 57.1, "gap_slope_with_log_volume_eV": -5.6, "least_direct_gap_slope_with_log_volume_eV": -5.76, "hydrostatic_bulk_modulus_GPa": 98.1}, "ground_state": {"method": "r²SCAN", "program": "our DFT code", "energy_above_hull_meV_per_atom": 0, "band_gap_eV": 5.4, "magnetic_order_without_4f_moments": "none"}, "notes_on_the_results": {"notes": ["With 2% less and more volume (steps of 0.02 in ln V), and the shape and atoms relaxed, the pressure changes by +1.89 and −2.04 GPa, which is a bulk modulus of 98.1 GPa. Each 1% of volume changes a by 0.15%, b by 0.44% and c by 0.37%, and the angles too.", "The r²SCAN gap changes by +112 meV when squeezed and by −112 meV when stretched, so dE/d ln V is −5.60 eV and dE/dP is 57.1 meV per GPa.", "The least direct gap changes by +118 meV when squeezed and by −112 meV when stretched, so its dE/d ln V is −5.76 eV and its dE/dP is 58.7 meV per GPa."]}, "run_times": {"this_property": ["Our DFT code, r²SCAN relaxation in a fixed cell, 9 runs (32 atoms, 108 k-points): from 24 s (4 steps) to 50 s (5 steps) on 16 vCPUs (AMD EPYC), summing to 5.5 min.", "Our DFT code, r²SCAN single point with band energies, 3 runs (32 atoms, 30 k-points, bands at 28 k-points): 11 to 14 s each on 16 vCPUs (AMD EPYC), summing to 38 s.", "Together these used 99 vCPU-minutes."]}}